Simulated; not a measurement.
{"formula": "V2RuIr", "space_group": "P2_1/m", "property": "electric field gradients and quadrupole couplings", "method": {"name": "r²SCAN", "program": "dft", "known_error": "These runs use the DFT code's usual PAW data, as the ground state did."}, "notes": ["The gradients are for atoms at rest. Vzz is the tensor's principal value of largest size. A coupling is the size of eQVzz/h, for the isotope's tabulated quadrupole moment Q (Stone, IAEA, INDC(NDS)-0833, 2021). A site's number counts its element's sites in the structure's order.", "Spin–orbit coupling is left out, which can move the gradients at and beside Ir. In our tests it moved some heavy elements' by next to nothing, and Bi's in Bi₂Se₃ by over half.", "The gradients are those of the magnetic state, whose order, uneven filling of the orbitals or slight distortion can give a site a gradient or an asymmetry that the structure's symmetry forbids. Where it makes a site's atoms differ, the largest is given. An NQR line leaves out the hyperfine field of that order, which would split it.", "The remaining notes are on the crystal's structure and ground state.", "r²SCAN can give a metal moments that are too large, or that the real one lacks, and can choose the wrong order."], "caution": "Some of these results are doubtful; see the notes after them.", "structure": {"cell": {"a": 5.171, "b": 4.105, "c": 5.18, "beta": 98.83}, "sites": [["V", "2e", 0.0929, 0.25, 0.4034], ["V", "2e", 0.6484, 0.25, 0.8288], ["Ru", "2e", 0.6005, 0.25, 0.3459], ["Ir", "2e", 0.1575, 0.25, 0.9088]], "relaxed_in": "r²SCAN", "starting_structure": "a calculated one from the Alexandria database"}, "values": {"sites": {"V1": {"Vzz_1e21_V_per_m2": -2.02, "asymmetry": 0.34, "isotope": "51V", "quadrupole_coupling_size_MHz": 2.54, "highest_NQR_line_MHz": 0.537}, "V2": {"Vzz_1e21_V_per_m2": 2.05, "asymmetry": 0.47, "isotope": "51V", "quadrupole_coupling_size_MHz": 2.58, "highest_NQR_line_MHz": 0.541}, "Ru": {"Vzz_1e21_V_per_m2": 3.29, "asymmetry": 0.54, "isotope": "101Ru", "quadrupole_coupling_size_MHz": 36.6, "highest_NQR_line_MHz": 10.4}, "Ir": {"Vzz_1e21_V_per_m2": -6.65, "asymmetry": 0.05, "Vzz_axis": "at 55° to its shortest bond (to V)", "isotope": "191Ir", "quadrupole_coupling_size_MHz": 131, "highest_NQR_line_MHz": 65.6}}}, "ground_state": {"method": "r²SCAN", "program": "dft", "energy_above_hull_meV_per_atom": 19, "magnetic_order": "ferromagnetic", "kind_of_order_is_decided_in_this_method": false}, "notes_on_the_results": {"notes": ["By Löwdin's projections in the DFT code, Ir's d orbitals hold 7.94 electrons, and dxy + dx²−y² − (dxz + dyz)/2 − dz² is −0.05, with z along the axis of Vzz. These counts move charge from anions to cations, so they compare only between sites with like neighbours, and to about 0.03 electron. A positive imbalance makes Vzz more positive, but uneven p orbitals, which aren't counted, often outweigh it.", "The gradient at Ir is less sure than the known error says.", "At V1, V2 and Ru, a coarser mesh of k-points may change the gradient by up to a quarter, or by 0.04 × 10²¹ V/m² where it is small.", "The remaining notes are on the crystal's structure and ground state.", "The magnetic order is undecided, since the lowest states are too close to rank with confidence."]}, "run_times": {"this_property": ["r²SCAN single point with electric field gradients (8 atoms, 3,696 k-points, spin-polarised): 4.2 min on 16 vCPUs (Intel Xeon).", "r²SCAN single point with electric field gradients on a coarser k-mesh as a check (8 atoms, 1,680 k-points, spin-polarised): 70 s on 16 vCPUs (Intel Xeon).", "r²SCAN single point (8 atoms, 768 k-points, spin-polarised): 58 s on 16 vCPUs (AMD EPYC).", "Together these used 1.7 vCPU-hours."]}}